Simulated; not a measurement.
{"formula": "MgZn2IrO6", "space_group": "R3", "property": "magnetic ground state among collinear orders", "method": {"name": "r²SCAN", "program": "dft", "known_error": "On insulators without a U in our tests, it told rightly whether a magnet has a net moment or is an antiferromagnet in 124 of 135, missed measured ordered moments by 0.4 μB on average, and gave an order to 9 of 22 that really have none. Its competing phases and elements may have used any of our builds. Put on one zero, their energies agreed within 0.13 meV per atom in nine of ten, but about one magnetic run in fifty ended in another state."}, "notes": ["The moments are spins alone, and a site's is that within a sphere whose radius is about 0.4 of its atom's shortest bond. That holds only a third to three quarters of a 4d or 5d ion's spin.", "A label such as O1 counts that element's sites, in the structure's order.", "The values with spin–orbit coupling rest on a further run, with no atom moved and the spins started along c. All the others leave it out.", "With spin–orbit coupling a gap in r²SCAN is usually too narrow, so it needn't be nearer the real one than the gap without.", "The magnetic orders were compared without spin–orbit coupling, which is strong on Ir, and can change which is lowest."], "caution": "Some of these results are doubtful; see the notes after them.", "values": {"magnetic_order": "antiferromagnetic", "net_moment_μB_per_formula_unit": 0.0, "site_moments_μB": {"Ir": [1.06, -1.06], "O1": [0.1, -0.1], "O2": [0.19, -0.19]}, "with_spin_orbit": {"sizes_of_spin_moments_μB": {"Ir": 0.98, "O": {"from": 0.08, "to": 0.19}}}, "without_it_on_the_same_k_points": {"sizes_of_spin_moments_μB": {"Ir": 1.06, "O": {"from": 0.08, "to": 0.2}}}, "list_of_orders": [{"order": "the ground state's order (spins opposed in 2/3 of the Ir–Ir pairs at 5.16 Å and 2/3 at 5.45 Å)", "energy_meV_per_magnetic_atom": -69}, {"order": "spins opposed in 2/3 of the Ir–Ir pairs at 5.16 Å and 1/3 at 5.45 Å", "energy_meV_per_magnetic_atom": -60}, {"order": "spins opposed in none of the Ir–Ir pairs at 5.16 Å and all at 5.45 Å", "energy_meV_per_magnetic_atom": -32}, {"order": "parallel spins", "energy_meV_per_magnetic_atom": 0}]}, "structure": {"cell": {"a": 5.157, "c": 13.647}, "sites": [["Mg", "3a", 0, 0, 0], ["Zn", "3a", 0, 0, 0.2212], ["Zn", "3a", 0, 0, 0.718], ["Ir", "3a", 0, 0, 0.5046], ["O", "9b", 0.0148, 0.7121, 0.5932], ["O", "9b", 0.0348, 0.3361, 0.0973]], "relaxed_in": "r²SCAN", "starting_structure": "a calculated one from the Alexandria database"}, "ground_state": {"method": "r²SCAN", "program": "dft", "energy_above_hull_meV_per_atom": 53}, "notes_on_the_results": {"notes": ["By their coarse meshes of k-points, the list's energies can be several meV off.", "The magnetic order is undecided, since the states that were compared may fill their orbitals differently. The values are for the one that ends lowest. Spins are opposed in 2/3 of the Ir–Ir pairs at 5.16 Å and in 2/3 at 5.44 Å. The spins form alternating (012) layers, 3.7 Å apart.", "This is the lowest state found from five collinear starts. The list's distances and energies, per Ir, are from rougher runs with fewer k-points, on the structure relaxed from parallel spins. With the two compared states relaxed and with the full k-points, this state lies 73 meV per Ir below parallel spins. The list leaves out the state without moments, which lies at +314.", "This order drops a symmetry axis through the Ir ions, whose partly filled d level can then take a filling of its orbitals that parallel spins may have missed. So its difference from parallel spins may not be a coupling of the spins, and the order is in doubt.", "Without a U, the gap in r²SCAN of a compound with moments on an open d shell can be several times too narrow."]}}